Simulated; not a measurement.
{"formula": "Ge2Sb2Se5", "space_group": "P-3m1", "property": "electronic permittivity and Born charges", "method": {"name": "HSE06 perturbation theory, with the ions held, on the structure from r²SCAN+rVV10", "program": "dft", "known_error": "In our tests of HSE06 on 19 crystals without moments, the electronic permittivity was typically 2% from the measured one, and at worst 35% too low."}, "notes": ["The values leave out spin–orbit coupling."], "caution": "Some of these results are doubtful; see the notes after them.", "values": {"electronic_permittivity": null, "refractive_index": null, "principal_refractive_indices": null, "birefringence": null, "reflectance_below_the_gap": null, "electronic_polarisability_Å3_per_formula_unit": null, "electronic_permittivity_tensor": null, "born_charges_e": null}, "structure": {"cell": {"a": 3.997, "c": 16.174}, "sites": [["Ge", "2d", "1/3", "2/3", 0.0998], ["Sb", "2c", 0, 0, 0.3156], ["Se", "1a", 0, 0, 0], ["Se", "2d", "1/3", "2/3", 0.4114], ["Se", "2d", "1/3", "2/3", 0.8027]], "relaxed_in": "r²SCAN+rVV10", "starting_structure": "a calculated one, made by putting other elements into a structure from the Materials Project or the Crystallography Open Database and relaxing it with the learned potential PET-OMat"}, "ground_state": {"method": "r²SCAN+rVV10", "program": "dft", "energy_above_hull_meV_per_atom": 41, "magnetic_order": "none"}, "notes_on_the_results": {"notes": ["The numbers that follow are only as calculated, and are too unsure to count as results. The response to a field didn't converge with the k-points of our usual mesh, and no finer one was run.", "Electronic permittivity ε∞, with the ions held: 26.10 in the plane of a and b and 15.13 along c, with a mean of 22.44. Well below the gap and above the vibrations, the mean gives a refractive index of 4.737, and the birefringence is 1.218, with the lower index for a field along c.", "Born charges in e, as means over directions: Ge +5.53 (principal values +3.18, +6.70 and +6.70), Sb +6.41 (principal values +3.09, +8.07 and +8.07), Se1 −5.46 (principal values −6.60, −6.60 and −3.18), Se2 −3.95 (principal values −5.37, −5.37 and −1.12), Se3 −5.26 (principal values −6.10, −6.10 and −3.56).", "Where the gap without exact exchange is narrow or closed, as it is here, HSE06's electronic permittivity can be far off.", "The structure's stability wasn't tested in HSE06. In r²SCAN+rVV10 a vibration at Γ is imaginary, at 61i cm⁻¹.", "The remaining notes are on the crystal's structure and ground state.", "In r²SCAN+rVV10, a gap as narrow as this crystal's is often half the real one, or less."]}, "run_times": {"this_property": ["HSE06 single point (9 atoms, 36 k-points): 13 s on 16 vCPUs (AMD EPYC).", "HSE06 DFPT permittivity and Born charges with their ground state (9 atoms, 36 k-points): 7.9 min on 16 vCPUs (AMD EPYC).", "Together these used 2.2 vCPU-hours."]}}